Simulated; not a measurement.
{"formula": "ZnTa2O6", "space_group": "Imm2", "property": "band gap", "method": {"name": "HSE06, without phonons or spin–orbit coupling, but for the values that name the coupling", "program": "dft"}, "notes": ["HSE06's band edges were sought on its k-mesh, at points where the ground state's bands lie at or near their edges, and where its own levels pointed to a narrower gap. So a place that symmetry doesn't fix is usually taken from those bands, and is only rough.", "The change that spin–orbit coupling makes to the gap is from HSE06 made self-consistent with it.", "Coordinates of k are in the reciprocal axes of the conventional cell."], "values": {"band_gap_eV": 4.47, "gap_type": "indirect", "valence_top_at": "near k = (0, 0.29, 0)", "conduction_bottom_at": "Γ", "least_direct_gap_eV": 4.53, "least_direct_gap_at": "Γ", "band_gap_with_spin_orbit_eV": 4.41, "least_direct_gap_with_spin_orbit_eV": 4.48}, "measured": ["Measured on ZnTa2O6 (Pbcn): band gap 4.36 eV."], "structure": {"cell": {"a": 5.625, "b": 7.483, "c": 5.152}, "sites": [["Zn", "2a", 0, 0, 0], ["Ta", "4d", 0, 0.2562, 0.4681], ["O", "2a", 0, 0, 0.6196], ["O", "2b", 0, 0.5, 0.352], ["O", "8e", 0.2277, 0.1842, 0.1815]], "relaxed_in": "r²SCAN", "starting_structure": "a calculated one from the Materials Project"}, "ground_state": {"method": "r²SCAN", "program": "dft", "energy_above_hull_meV_per_atom": 47, "band_gap_eV": 3.4, "band_gap_with_spin_orbit_eV": 3.34, "magnetic_order": "none"}, "notes_on_the_results": {"notes": ["At their nearest, the two edges' k-points lie 0.24 Å⁻¹ apart.", "The remaining notes are on the crystal's structure and ground state.", "The crystal's relaxation began in space group Pmn2_1 with 18 atoms in the primitive cell, and ended within 0.03 Å of the higher symmetry of space group Imm2.", "The crystal lies 47 meV per atom above another structure of this formula, a measured one (COD 2002311) in space group Pbcn."], "on_the_method": {"known_error": "In our tests on 35 oxides of early transition metals to which it gave over 4 eV, HSE06's gap was always wider than the measured one, mostly an edge of absorption, by 1.0 eV on average."}}, "run_times": {"this_property": ["HSE06 single point with band energies, 2 runs (9 atoms): 10 s (45 k-points, bands at 1 k-point) and 12 s (48 k-points, bands at 5 k-points) on 16 vCPUs (AMD EPYC).", "HSE06+SOC single point with band energies (9 atoms, 45 k-points, bands at 1 k-point): 37 s on 16 vCPUs (AMD EPYC).", "Together these used 16 vCPU-minutes."]}}